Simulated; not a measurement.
{"formula": "NaLiPaBr6", "space_group": "P-31c", "property": "electric field gradients and quadrupole couplings", "method": {"name": "r²SCAN+rVV10", "program": "dft", "known_error": "In our tests on 74 crystals, none a known magnet or with a U, 83 quadrupole couplings lay typically 10% from the measured ones, but small ones can be far off, and in four salts with nearly degenerate d orbitals Fe's Mössbauer splittings were mostly 1.6 to 3 times too large."}, "notes": ["The gradients are for atoms at rest. Vzz is the tensor's principal value of largest size. A coupling is the size of eQVzz/h, for the isotope's tabulated quadrupole moment Q (Stone, IAEA, INDC(NDS)-0833, 2021).", "Spin–orbit coupling is left out, which can move the gradients at and beside Pa. In our tests it moved some heavy elements' by next to nothing, and Bi's in Bi₂Se₃ by over half.", "The gradients are those of the magnetic state, whose order, uneven filling of the orbitals or slight distortion can give a site a gradient or an asymmetry that the structure's symmetry forbids. Where it makes a site's atoms differ, the largest is given. An NQR line leaves out the hyperfine field of that order, which would split it.", "The remaining notes are on the crystal's structure and ground state.", "Few compounds of Pa have been made, so a missing competing phase is likelier than usual.", "A partly filled 5f shell has several states in r²SCAN, and a calculation can end in one that is up to 0.1 eV per atom above the lowest, with another gap and another ranking of the magnetic orders.", "r²SCAN puts the filled 5f levels of protactinium too high and the empty ones too low, so the real gap may be much wider than r²SCAN's, as it was by 1.5 to 2 eV in our tests of three dioxides.", "With spin–orbit coupling a gap in r²SCAN+rVV10 is usually too narrow, so it needn't be nearer the real one than the gap without.", "r²SCAN+rVV10 can choose the wrong magnetic order, or give one to a crystal that really has none."], "caution": "Some of these results are doubtful; see the notes after them.", "structure": {"cell": {"a": 6.98, "c": 12.962}, "sites": [["Na", "2b", 0, 0, 0], ["Li", "2c", "1/3", "2/3", 0.25], ["Pa", "2d", "2/3", "1/3", 0.25], ["Br", "12i", 0.0074, 0.3531, 0.1276]], "relaxed_in": "r²SCAN+rVV10", "starting_structure": "a calculated one from the Alexandria database"}, "values": {"sites": {"Na": {"Vzz_1e21_V_per_m2": -0.023, "asymmetry": 0.0, "isotope": "23Na", "quadrupole_coupling_size_MHz": 0.058, "highest_NQR_line_MHz": 0.029}, "Li": {"Vzz_1e21_V_per_m2": -0.009, "asymmetry": 0.0, "isotope": "7Li", "quadrupole_coupling_size_MHz": 0.0086, "highest_NQR_line_MHz": 0.0043}, "Pa": {"Vzz_1e21_V_per_m2": null}, "Br": {"Vzz_1e21_V_per_m2": -8.03, "asymmetry": 0.86, "Vzz_axis": "at 82° to its shortest bond (to Li)", "isotope": "79Br", "quadrupole_coupling_size_MHz": 59.9, "highest_NQR_line_MHz": 33.5}}}, "ground_state": {"method": "r²SCAN+rVV10", "program": "dft", "energy_above_hull_meV_per_atom": 3, "magnetic_order": "ferromagnetic", "kind_of_order_is_decided_in_this_method": false}, "notes_on_the_results": {"notes": ["In 10²¹ V/m², Vzz comes out as +2.59 (asymmetry 0.00) at Pa. That isn't given as a value, since the f shell may be partly filled, and this calculation can't be relied on for which of its orbitals are filled.", "By Löwdin's projections, Br's p orbital along the axis of Vzz holds 1.85 electrons, and the two across it 1.78 each on average. These counts move charge from anions to cations, so they compare only between sites with like neighbours, and to about 0.03 electron. In our tests an imbalance of under 0.2 electron followed the gradient poorly.", "Where the asymmetry is near 1, Vzz's sign and axis say little.", "The remaining notes are on the crystal's structure and ground state.", "The ground state's moments on protactinium are the spins alone, without the orbital moments that spin–orbit coupling brings. The real moments on protactinium, and their order, may be quite different, or they may vanish.", "The magnetic order is undecided, since the lowest states are too close to rank with confidence."]}, "run_times": {"this_property": ["r²SCAN+rVV10 single point with electric field gradients (18 atoms, 75 k-points, spin-polarised): 33 s on 16 vCPUs (Intel Xeon).", "r²SCAN+rVV10 single point (18 atoms, 75 k-points, spin-polarised): 31 s on 16 vCPUs (Intel Xeon).", "Together these used 17 vCPU-minutes."]}}